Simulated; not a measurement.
{"formula": "Sr2PdAs2", "space_group": "C2/m", "property": "optical response and colour of a metal", "method": {"name": "r²SCAN+rVV10", "program": "dft", "known_error": "In our tests on 21 metals, its reflectance near 633 nm missed the measured one by 4 percentage points in the median, but by 19 to 28 in copper, TiN and AuAl₂, and in an earlier test by 38 in VN."}, "notes": ["The spectrum is that of independent particles, without local fields or spin–orbit coupling. The free electrons' damping isn't calculated, but taken as 0.1 eV. The transitions between bands are smeared by 0.1 eV, and their lifetimes, which would smooth peaks and dips, are left out.", "A reflectance is a flat surface's at normal incidence, and the colour is that of its mirror reflection in daylight. They and ε are means over polarisations. The film is free-standing and has that mean ε, and the sunlight is AM1.5G. The sphere is far smaller than the wavelength, and a value for a range is a mean over photon energy.", "The lowest plasmon is taken as the first energy at which ε₁ rises through zero with an ε₂ under 2, or under 5 if that zero is sharp. The strongest peak of energy loss can lie far higher."], "structure": {"cell": {"a": 11.542, "b": 4.215, "c": 11.222, "beta": 111.1}, "sites": [["Sr", "4i", 0.0846, 0, 0.4013], ["Sr", "4i", 0.3037, 0, 0.8575], ["Pd", "4i", 0.4247, 0, 0.1825], ["As", "4i", 0.0419, 0, 0.9125], ["As", "4i", 0.3409, 0, 0.3582]], "relaxed_in": "r²SCAN+rVV10", "starting_structure": "a calculated one from the Alexandria database"}, "values": {"unscreened_plasma_energy_of_free_electrons_eV": 2.49, "least_unscreened_plasma_energy_over_polarisations_eV": 0.95, "polarisation_of_plasmon_and_onset": "in the direction in which the crystal conducts best", "lowest_plasmon_eV": 1.44, "interband_onset_eV": null, "width_of_clear_window_above_plasmon_eV": 0.0, "reflectance_percent": {"450 nm": 39, "550 nm": 37, "633 nm": 34, "650 nm": 33}, "permittivity_at_633_nm": {"ε1": 10, "ε2": 9.3}, "interband_ε2": {"0.5 eV": 12, "0.75 eV": 9.5, "1 eV": 13, "1.25 eV": 5.8, "1.5 eV": 4.2, "2 eV": 10, "3 eV": 8.8, "5 eV": 6.0}, "colour_CIELAB": {"L*": 67, "a*": -1, "b*": -2, "C*": 2}, "sunlight_absorbed_by_an_opaque_piece_percent": 61, "daylight_through_a_10_nm_film_percent": 37, "width_of_hyperbolic_range_eV": 0.53, "absorption_of_a_small_sphere_in_water_um2_per_um3": {"400 to 700 nm": 14, "700 to 1350 nm": 8.6}, "mean_interband_ε2_from_800_to_2500_nm": 8.8}, "ground_state": {"method": "r²SCAN+rVV10", "program": "dft", "energy_above_hull_meV_per_atom": 45, "magnetic_order": "none"}, "notes_on_the_results": {"notes": ["The free electrons' plasma energy is 2.49 eV (3.8 along b, 1.8 at 5° from a and 1.0 nearly perpendicular to the ab plane). The plasmon is given for light polarised in the direction in which the crystal conducts best. With the transitions between bands, the lowest plasmon lies at 1.44 eV, where that polarisation's ε₁ rises through zero and ε₂, with the free electrons' part, is 2.8. With such a loss a zero counts only if its width is under a fifth of its energy, and this one's width is 0.25 eV, which depends on the assumed damping.", "Up to 8 eV, the mean ε₂ of the transitions between bands has local peaks of 14 at 1.0 eV and 12 at 2.2 eV. For light polarised in the direction in which the crystal conducts best, the ε₂ of the transitions between bands is already over 1 at 0.3 eV, the lowest energy that is looked at, so no onset is given. It is over 1 at the plasmon, so no clear window, in which it would stay under 1, opens there.", "At 633 nm, by axis, ε is 5.5 + 5.5i along b, 8.3 + 6.1i at 37° from a and 16 + 16i at 16° from c. Depending on the polarisation, the reflectance runs from 26 to 46%, a contrast of 20 points.", "Between 0.5 and 5 eV, a small sphere of it in water absorbs with its most prominent peak at 1.32 eV, where its cross-section for each volume is 23 μm² per μm³ and ε is −3.2 + 2.7i for the polarisation that absorbs most. By 5 eV that cross-section has risen further, to 50. The sphere's plasmon needs ε₁ near −3.5 and a small ε₂.", "From 0.55 eV to 1.08 eV the crystal is hyperbolic: ε₁ is negative for one polarisation and positive for another, and in both larger in size than ε₂. The loss matters least at 1.08 eV, where ε is −11 + 6.4i along b and 7.1 + 3.4i at 54° from a. Its lower end is set by the positive ε₁, and just beyond it ε is 15 + 15i at 14° from c. Its upper end is set by the positive ε₁, and just beyond it ε is 6.9 + 8.9i at 42° from c. The next widest such range is from 1.11 to 1.33 eV."]}, "run_times": {"this_property": ["r²SCAN+rVV10 single point with independent-particle optics (10 atoms, 240 k-points, 120-point k-mesh for the optics, 170 bands, k·p interpolation between the k-points): 52 s on 16 vCPUs (AMD EPYC)."]}}